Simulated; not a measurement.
{"formula": "Y12Cu6Sn", "space_group": "Im-3", "property": "plasma frequency and Fermi velocity", "method": {"name": "r²SCAN", "program": "The DFT code and BoltzTraP2 26.3.1", "known_error": "In our tests on 28 metals, its plasma frequencies missed the measured ones by 13% in the median and were mostly too high, most of all in the magnets Fe and FeSn, at 1.7 and 2.6 times the measured."}, "notes": ["BoltzTraP2 interpolated the bands from 176 irreducible k-points. The sums over the Fermi surface are at 300 K, without spin–orbit coupling. The plasma frequency is Drude's, unscreened. All electrons are taken to have one mean free path λ, which isn't calculated. Correlations that make electrons heavier are left out."], "values": {"plasma_frequency_eV": 1.65, "rms_fermi_velocity_1e5_m_per_s": 1.88, "resistivity_times_mean_free_path_1e-16_ohm_m2": 38.4}, "structure": {"cell": {"a": 9.891}, "sites": [["Y", "24g", 0, 0.1882, 0.3015], ["Cu", "12e", 0.1221, 0, 0.5], ["Sn", "2a", 0, 0, 0]], "relaxed_in": "r²SCAN", "starting_structure": "a calculated one from the Alexandria database"}, "ground_state": {"method": "r²SCAN", "program": "dft", "energy_above_hull_meV_per_atom": 13, "magnetic_order": "none"}, "notes_on_the_results": {"notes": ["On their own k-mesh, these sums have 0.76 states per eV and atom at the Fermi level."]}, "run_times": {"this_property": ["r²SCAN single point with band energies, 7 runs (19 atoms, 5×5×5 k-mesh): from 7 s (bands at 18 k-points) to 63 s (bands at 176 k-points) on 16 vCPUs, summing to 3.5 min.", "BoltzTraP2, band interpolation and Boltzmann transport, 4 runs (19 atoms): from 2 s (13 bands, 18 irreducible k-points) to 3 s (12 bands, 176 irreducible k-points) on 4 vCPUs (AMD EPYC), summing to 10 s.", "Together these used 57 vCPU-minutes."]}}